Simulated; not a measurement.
{"formula": "LaZn2Sn2", "space_group": "I4/mmm", "property": "orbital make-up of the electronic states", "method": {"name": "r²SCAN, with Löwdin's projections of the states", "program": "our DFT code", "known_error": "In our tests on 61 crystals, our DFT code and VASP agreed within 0.05 eV on a centre and 1 point on a share nine times in ten, but another choice of orbitals often changes a share by 10 to 60% of itself, and typically moves a centre by 0.1 eV, or by 0.3 for an early metal's d and 0.7 for a metal's p."}, "notes": ["Our DFT code projects the states on free atoms' orbitals, made orthogonal by Löwdin's method, and our own script averages over energy, so counts and shares are approximate.", "A shell's centre is the mean energy of the middle 80% of its filled states, over all its element's atoms, and its marks are the means around their 10% and 90% points. Its count includes its share of the bonds, so a formally empty shell has one too.", "In our tests against measurement (in arXiv:1505.05245 and arXiv:2007.11150), r²SCAN put the d states of Zn and Cd 1.6 to 3.2 eV too high.", "Energies are from the Fermi level, and states are counted down to −12 eV, or −17 for La 5d, Zn 3d, Sn 5s and Sn 5p. A shell may have gaps between its marks, so its centre is a mean and needn't be a level. Weight in a distant band can pull a mark far out, and the centre too.", "Densities of states are of both spins, and are converged to about 5%, except beside narrow peaks and in dips. Those at the Fermi level are averaged over about 0.1 eV, so beside a steep edge they take in its tail.", "The rest of the states lies in shells that aren't named, such as most elements' outer s, or in no orbital, as between the atoms. Most metals' empty p shells aren't projected on, so their neighbours' counts and shares take in part of that weight.", "The d shell of La is wide enough to take in part of the neighbours' states, so its weight in the filled states and at the Fermi level can be too high.", "The f shell of La is empty in the free atom, so its count is mixed in from other states, and its weight in the filled states and at the Fermi level depends much on the projection.", "These states are calculated without spin–orbit coupling, which would split Sn 5p."], "structure": {"cell": {"a": 4.468, "c": 11.963}, "sites": [["La", "2a", 0, 0, 0], ["Zn", "4d", 0, 0.5, 0.25], ["Sn", "4e", 0, 0, 0.3783]], "relaxed_in": "r²SCAN", "starting_structure": "a calculated one from the Alexandria database"}, "values": {"filled_shells": {"La 5d": {"electrons_per_atom": 2.3, "centre_eV": -2.38, "lower_mark_eV": -7.4, "upper_mark_eV": -0.2}, "La 4f": {"electrons_per_atom": 0.2, "centre_eV": -1.2, "lower_mark_eV": -4.4, "upper_mark_eV": -0.1}, "Zn 3d": {"electrons_per_atom": 10.0, "centre_eV": -7.96, "lower_mark_eV": -8.3, "upper_mark_eV": -7.7}, "Sn 5s": {"electrons_per_atom": 1.5, "centre_eV": -7.95, "lower_mark_eV": -9.9, "upper_mark_eV": -3.0}, "Sn 5p": {"electrons_per_atom": 3.4, "centre_eV": -3.14, "lower_mark_eV": -6.6, "upper_mark_eV": -0.9}}, "states_at_the_fermi_level_per_eV_per_atom": 0.45, "mean_states_per_eV_per_atom_in_ranges_from_the_fermi_level": {"−1.5 to 0 eV": 0.33, "−0.3 to 0 eV": 0.54, "0 to 0.3 eV": 0.32, "0 to 1.5 eV": 0.77}, "shares_at_the_fermi_level_percent": {"La 5d": 35, "Sn 5p": 34, "La 4f": 8, "Sn 5s": 6, "Zn 3d": 1, "the rest": 15}, "states_at_the_fermi_level_per_eV_per_atom_of_its_element": {"La 5d": 0.8, "La 4f": 0.18, "Zn 3d": 0.012, "Sn 5s": 0.07, "Sn 5p": 0.39}}, "ground_state": {"method": "r²SCAN", "program": "our DFT code", "energy_above_hull_meV_per_atom": 102, "magnetic_order": "none"}, "notes_on_the_results": {"notes": ["Within 1.5 eV of the Fermi level the density of states, per eV and atom and averaged over about 0.1 eV, is highest (2.80) at the upper end of that range. Within 1.5 eV of the Fermi level it is lowest (0.19) at −0.80 eV."]}, "run_times": {"this_property": ["Our DFT code, r²SCAN single point with density of states (5 atoms, 9×9×9 k-mesh, 16×16×16 k-mesh for the density of states): 14 s on 16 vCPUs (AMD EPYC)."]}}